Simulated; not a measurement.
{"formula": "Zr2Ni3PdIn2", "space_group": "P-4m2", "property": "relaxed structure and formation energy", "method": {"name": "r²SCAN", "program": "dft", "known_error": "On alloys and other crystals with few anions or none in our tests, it missed measured formation enthalpies by 0.05 eV per atom and volumes by 1.5% on average. Its competing phases and elements may have used any of our builds. Put on one zero, their energies agreed within 0.13 meV per atom in nine of ten, but about one magnetic run in fifty ended in another state."}, "notes": ["A learned potential took the relaxation's first steps, and DFT finished it. No distortion of lower symmetry was looked for, except any that an order of spins or orbitals brings, so the crystal may be unstable against one.", "The hull is built from a list of measured and predicted phases of these elements, in the same method. Most of those were relaxed by a learned potential and then loosely by DFT, which in a few left the potential's cell as it was.", "In our tests the cohesive energies of 22 transition metals missed by 0.4 eV per atom on average, and a compound carries its elements' errors in proportion.", "The states at the Fermi level are averaged over about 0.1 eV.", "A label such as Ni1 counts that element's sites, in the structure's order.", "Our list of phases has no other structure of this formula, so none was compared."], "structure": {"cell": {"a": 4.476, "c": 6.408}, "sites": [["Zr", "2g", 0, 0.5, 0.2396], ["Ni", "1a", 0, 0, 0], ["Ni", "1b", 0.5, 0.5, 0], ["Ni", "1c", 0.5, 0.5, 0.5], ["Pd", "1d", 0, 0, 0.5], ["In", "2g", 0, 0.5, 0.7553]], "relaxed_in": "r²SCAN", "before_relaxation": {"source": "a calculated one from the Open Quantum Materials Database", "space_group": "P-4m2", "cell": {"a": 4.513, "c": 6.463}, "sites": [["Zr", "2g", 0, 0.5, 0.2398], ["Ni", "1a", 0, 0, 0], ["Ni", "1b", 0.5, 0.5, 0], ["Ni", "1c", 0.5, 0.5, 0.5], ["Pd", "1d", 0, 0, 0.5], ["In", "2g", 0, 0.5, 0.7555]]}}, "values": {"formation_energy_eV_per_atom": -0.5, "energy_above_hull_meV_per_atom": 29, "cohesive_energy_eV_per_atom": 4.78, "band_gap_eV": 0.0, "states_at_fermi_level_per_eV_per_atom": 0.75, "unenhanced_sommerfeld_coefficient_mJ_per_K2_per_mol_of_atoms": 1.77, "density_g_per_cm3": 8.98, "volume_Å3_per_atom": 16.05, "magnetic_order": "none", "dimensions_of_bonding": 3, "is_polar": false, "nearest_neighbours_Å": {"Zr–Ni": 2.71, "Ni–In": 2.73, "Pd–In": 2.77}, "neighbours": {"Zr": "6 Ni (4 at 2.71 and 2 at 2.79 Å), 2 Pd at 2.79 Å and 6 In (1 at 3.10, 4 at 3.17 and 1 at 3.30 Å)", "Ni1": "4 Zr at 2.71 Å, 4 In at 2.73 Å, 4 Ni at 3.17 Å and 2 Pd at 3.20 Å", "Ni2": "4 Zr at 2.71 Å, 4 In at 2.73 Å and 6 Ni (4 at 3.17 and 2 at 3.20 Å)", "Ni3": "4 In at 2.77 Å, 4 Zr at 2.79 Å, 4 Pd at 3.17 Å and 2 Ni at 3.20 Å", "Pd": "4 In at 2.77 Å, 4 Zr at 2.79 Å and 6 Ni (4 at 3.17 and 2 at 3.20 Å)", "In": "6 Ni (4 at 2.73 and 2 at 2.77 Å), 2 Pd at 2.77 Å and 6 Zr (1 at 3.10, 4 at 3.17 and 1 at 3.30 Å)"}, "lowest_mixture_of_other_formulas": [{"formula": "Zr2Ni2In", "space_group": "P4/mbm", "share_of_atoms": 0.426, "formation_energy_eV_per_atom": -0.546, "structure_is_from": "the Materials Project"}, {"formula": "ZrNi3", "space_group": "P6_3/mmc", "share_of_atoms": 0.273, "formation_energy_eV_per_atom": -0.441, "structure_is_from": "the Materials Project"}, {"formula": "Pd2In3", "space_group": "P-3m1", "share_of_atoms": 0.256, "formation_energy_eV_per_atom": -0.556, "structure_is_from": "the Materials Project"}, {"formula": "Pd2ZrIn", "space_group": "Fm-3m", "share_of_atoms": 0.045, "formation_energy_eV_per_atom": -0.752, "structure_is_from": "the Materials Project"}], "energy_above_that_mixture_meV_per_atom": 29}, "notes_on_the_results": {"notes": ["The formation energy is relative to ω-Zr (lower in r²SCAN than its usual form), ferromagnetic fcc Ni, fcc Pd (ferromagnetic in r²SCAN, unlike the real metal; the moments lower that metal by about 10 meV per Pd atom) and tetragonal In.", "No lower state came from starting with parallel or opposed spins."]}, "run_times": {"relaxation_and_ground_state": ["The learned potential PET-OMat, first guess at the structure, which DFT may not use (8 atoms): 12 s on 4 vCPUs (AMD EPYC).", "r²SCAN single point, 18 runs (8 atoms): from 9 s (256 k-points, light settings) to 28 s (256 k-points, spin-polarised, light settings) on 4 vCPUs (Intel Xeon), summing to 6.0 min.", "r²SCAN single point, 2 runs (16 atoms, 128 k-points, spin-polarised, light settings): 14 to 29 s each on 16 vCPUs.", "r²SCAN relaxation (8 atoms, 294 k-points, 5 steps): 18 s on 4 vCPUs (Intel Xeon).", "r²SCAN relaxation (8 atoms, 640 k-points, 5 steps): 17 s on 16 vCPUs (Intel Xeon).", "r²SCAN single point with band energies (8 atoms, 384 k-points, bands at 179 k-points): 41 s on 4 vCPUs (Intel Xeon).", "Together these used 45 vCPU-minutes."]}}